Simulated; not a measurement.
{"formula": "Cu3SiO4", "space_group": "I-42m", "property": "electric field gradients and quadrupole couplings", "method": {"name": "r²SCAN", "program": "dft", "known_error": "In our tests on 74 crystals, none a known magnet or with a U, 83 quadrupole couplings lay typically 10% from the measured ones, but small ones can be far off, and in four salts with nearly degenerate d orbitals Fe's Mössbauer splittings were mostly 1.6 to 3 times too large."}, "notes": ["The gradients are for atoms at rest. Vzz is the tensor's principal value of largest size. A coupling is the size of eQVzz/h, for the isotope's tabulated quadrupole moment Q (Stone, IAEA, INDC(NDS)-0833, 2021). A site's number counts its element's sites in the structure's order.", "The gradients are those of the magnetic state, whose order, uneven filling of the orbitals or slight distortion can give a site a gradient or an asymmetry that the structure's symmetry forbids. Where it makes a site's atoms differ, the largest is given. An NQR line leaves out the hyperfine field of that order, which would split it.", "The remaining notes are on the crystal's structure and ground state.", "r²SCAN binds monovalent Cu in oxides too weakly against divalent Cu and the metal, by about 0.1 eV for each Cu atom in our test against measurement. So it makes Cu₂O unstable against CuO and Cu, though the real one is stable.", "Without a U, r²SCAN can turn an insulating oxide or halide with moments into a metal.", "r²SCAN can give a metal moments that are too large, or that the real one lacks, and can choose the wrong order."], "caution": "Some of these results are doubtful; see the notes after them.", "structure": {"cell": {"a": 4.44, "c": 8.912}, "sites": [["Cu", "2a", 0, 0, 0], ["Cu", "4d", 0, 0.5, 0.25], ["Si", "2b", 0, 0, 0.5], ["O", "8i", 0.2137, 0.2137, 0.3947]], "relaxed_in": "r²SCAN", "starting_structure": "a calculated one from the Open Quantum Materials Database"}, "values": {"sites": {"Cu1": {"Vzz_1e21_V_per_m2": -6.25, "asymmetry": 0.0, "Vzz_axis": "along c", "isotope": "63Cu", "quadrupole_coupling_size_MHz": 33.2, "highest_NQR_line_MHz": 16.6}, "Cu2": {"Vzz_1e21_V_per_m2": -0.03}, "Si": {"Vzz_1e21_V_per_m2": 0.24, "asymmetry": 0.0}, "O": {"Vzz_1e21_V_per_m2": 3.28, "asymmetry": 0.57, "isotope": "17O", "quadrupole_coupling_size_MHz": 2.03, "highest_NQR_line_MHz": 0.576}}}, "ground_state": {"method": "r²SCAN", "program": "dft", "energy_above_hull_meV_per_atom": 144, "magnetic_order": "ferromagnetic", "kind_of_order_is_decided_in_this_method": false}, "notes_on_the_results": {"notes": ["By Löwdin's projections, Cu1's d orbitals hold 9.60 electrons, and dxy + dx²−y² − (dxz + dyz)/2 − dz² is −0.30, with z along the axis of Vzz; Cu2's d orbitals hold 9.70 electrons, and dxy + dx²−y² − (dxz + dyz)/2 − dz² is +0.07, with z along the axis of Vzz. These counts move charge from anions to cations, so they compare only between sites with like neighbours, and to about 0.03 electron. A positive imbalance makes Vzz more positive, but uneven p orbitals, which aren't counted, often outweigh it.", "At Si and O, a coarser mesh of k-points may change the gradient by up to a quarter, or by 0.04 × 10²¹ V/m² where it is small.", "At Cu2 the asymmetry comes out as 0.00, with Vzz along c, and 63Cu's coupling and highest NQR line as 0.18 and 0.09 MHz. Only Vzz is given as a value, and it shows only that the gradient is near zero, since in a metal so small a one may be mostly the k-mesh's noise.", "The remaining notes are on the crystal's structure and ground state.", "The magnetic order is undecided, since the lowest states are too close to rank with confidence.", "The Cu ions lie on a symmetry axis and, by a rough count from the net moment, may have their d level partly filled, and no run started from a Jahn–Teller distortion that alternates from ion to ion. So r²SCAN could have missed a gap that needs such a distortion, or an order of the orbitals or charges."]}, "run_times": {"this_property": ["r²SCAN single point with electric field gradients, 2 runs (8 atoms, spin-polarised): 47 s (2,000 k-points) and 60 s (4,500 k-points) on 16 vCPUs (AMD EPYC).", "r²SCAN single point (8 atoms, 1,024 k-points, spin-polarised): 89 s on 4 vCPUs (AMD EPYC).", "Together these used 34 vCPU-minutes."]}}